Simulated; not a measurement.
{"formula": "Co2Rh4GaAl", "space_group": "P4/mmm", "property": "electric field gradients and quadrupole couplings", "method": {"name": "r²SCAN", "program": "dft", "known_error": "These runs use the DFT code's usual PAW data, as the ground state did."}, "notes": ["The gradients are for atoms at rest. Vzz is the tensor's principal value of largest size. A coupling is the size of eQVzz/h, for the isotope's tabulated quadrupole moment Q (Stone, IAEA, INDC(NDS)-0833, 2021). A site's number counts its element's sites in the structure's order.", "The gradients are those of the magnetic state, whose order, uneven filling of the orbitals or slight distortion can give a site a gradient or an asymmetry that the structure's symmetry forbids. Where it makes a site's atoms differ, the largest is given. An NQR line leaves out the hyperfine field of that order, which would split it.", "The remaining notes are on the crystal's structure and ground state.", "r²SCAN puts the magnetic metals Cr, Fe and Co too low in energy beside many of their compounds, so one that has been made can seem unstable, most of all where that element is among its competing phases.", "r²SCAN can give a metal moments that are too large, or that the real one lacks, and can choose the wrong order."], "structure": {"cell": {"a": 4.212, "c": 5.904}, "sites": [["Co", "1a", 0, 0, 0], ["Co", "1d", 0.5, 0.5, 0.5], ["Rh", "4i", 0, 0.5, 0.2475], ["Ga", "1b", 0, 0, 0.5], ["Al", "1c", 0.5, 0.5, 0]], "relaxed_in": "r²SCAN", "starting_structure": "a calculated one from the Open Quantum Materials Database"}, "values": {"sites": {"Co1": {"Vzz_1e21_V_per_m2": -15.1, "asymmetry": 0.0, "isotope": "59Co", "quadrupole_coupling_size_MHz": 154, "highest_NQR_line_MHz": 32.9}, "Co2": {"Vzz_1e21_V_per_m2": -1.01, "asymmetry": 0.0, "isotope": "59Co", "quadrupole_coupling_size_MHz": 10.3, "highest_NQR_line_MHz": 2.21}, "Rh": {"Vzz_1e21_V_per_m2": 0.57, "asymmetry": 0.11}, "Ga": {"Vzz_1e21_V_per_m2": 0.08, "asymmetry": 0.0, "isotope": "69Ga", "quadrupole_coupling_size_MHz": 0.32, "highest_NQR_line_MHz": 0.16}, "Al": {"Vzz_1e21_V_per_m2": -0.09, "asymmetry": 0.0, "Vzz_axis": "along c", "isotope": "27Al", "quadrupole_coupling_size_MHz": 0.305, "highest_NQR_line_MHz": 0.091}}}, "ground_state": {"method": "r²SCAN", "program": "dft", "energy_above_hull_meV_per_atom": 20, "magnetic_order": "ferromagnetic"}, "notes_on_the_results": {"notes": ["By Löwdin's projections in the DFT code, Al's p orbital along the axis of Vzz holds 0.80 electrons, and the two across it 0.79 each on average. These counts move charge from anions to cations, so they compare only between sites with like neighbours, and to about 0.03 electron. In our tests an imbalance of under 0.2 electron followed the gradient poorly.", "At Co1, Co2, Rh and Ga, a coarser mesh of k-points may change the gradient by up to a quarter, or by 0.04 × 10²¹ V/m² where it is small."]}, "run_times": {"this_property": ["r²SCAN single point with electric field gradients (8 atoms, 3,872 k-points, spin-polarised): 98 s on 16 vCPUs (Intel Xeon).", "r²SCAN single point with electric field gradients on a coarser k-mesh as a check (8 atoms, 1,694 k-points, spin-polarised): 2.4 min on 4 vCPUs (Intel Xeon).", "r²SCAN single point (8 atoms, 810 k-points, spin-polarised): 95 s on 4 vCPUs (AMD EPYC).", "Together these used 42 vCPU-minutes."]}}